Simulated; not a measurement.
{"formula": "Y4MgCu5", "space_group": "P4/mmm", "property": "plasma frequency and Fermi velocity", "method": {"name": "r²SCAN", "program": "The DFT code and BoltzTraP2 26.3.1", "known_error": "In our tests on 28 metals, its plasma frequencies missed the measured ones by 13% in the median and were mostly too high, most of all in the magnets Fe and FeSn, at 1.7 and 2.6 times the measured."}, "notes": ["BoltzTraP2 interpolated the bands from 275 irreducible k-points. The sums over the Fermi surface are at 300 K, without spin–orbit coupling. The plasma frequency is Drude's, unscreened. All electrons are taken to have one mean free path λ, which isn't calculated. Correlations that make electrons heavier are left out."], "structure": {"cell": {"a": 3.412, "c": 16.98}, "sites": [["Y", "2g", 0, 0, 0.1899], ["Y", "2g", 0, 0, 0.3964], ["Mg", "1a", 0, 0, 0], ["Cu", "1d", 0.5, 0.5, 0.5], ["Cu", "2h", 0.5, 0.5, 0.0841], ["Cu", "2h", 0.5, 0.5, 0.2932]], "relaxed_in": "r²SCAN", "starting_structure": "a calculated one from the Alexandria database"}, "values": {"plasma_frequency_eV": 4.65, "rms_fermi_velocity_1e5_m_per_s": 5.42, "resistivity_times_mean_free_path_1e-16_ohm_m2": 13.1, "lowest_plasma_frequency_eV": 4.18, "highest_plasma_frequency_eV": 4.87, "resistivity_times_mean_free_path_along_best_axis_1e-16_ohm_m2": 11.8, "resistivity_times_mean_free_path_along_worst_axis_1e-16_ohm_m2": 16.8}, "ground_state": {"method": "r²SCAN", "program": "dft", "energy_above_hull_meV_per_atom": 69, "magnetic_order": "none"}, "notes_on_the_results": {"notes": ["The plasma frequency is 4.87 eV in the ab plane and 4.18 along c, with a root mean square of 4.65. On their own k-mesh, these sums have 0.56 states per eV and atom at the Fermi level.", "The resistivity times λ is 11.8 × 10⁻¹⁶ Ω m² in the ab plane and 16.8 along c, with a harmonic mean of 13.1."]}, "run_times": {"this_property": ["r²SCAN single point with band energies (10 atoms, 256 k-points, bands at 56 k-points): 21 s on 4 vCPUs (AMD EPYC).", "r²SCAN single point with band energies, 4 runs (10 atoms, 256 k-points): from 12 s (bands at 126 k-points) to 21 s (bands at 320 k-points) on 16 vCPUs (AMD EPYC), summing to 65 s.", "BoltzTraP2, band interpolation and Boltzmann transport, 3 runs (10 atoms): from 6 s (7 bands, 56 irreducible k-points) to 8 s (8 bands, 275 irreducible k-points) on 4 vCPUs (Intel Xeon), summing to 21 s.", "Together these used 20 vCPU-minutes."]}}